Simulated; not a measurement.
{"material": "amorphous SiO₂/largely crystalline HfO₂ with an oxide layer of 50% Sr and 50% Ti", "family": "dipole layers between amorphous silica and largely crystalline hafnia", "design": {"dopant": "Sr", "codopant": "Ti", "share": 50}, "added_cations_1e14_per_cm2": {"Sr": 3.63, "Ti": 3.63}, "method": "Learned potentials made this structure. NEP89 quenched the two films, and PET-MAD relaxed them, and then, with every mass set to 25 u, melted the middle of the stack at 5000 K, held it at 3200 K for 4.5 ps, cooled it to 1400 K in 9 ps and then to 100 K, and relaxed it. r²SCAN at 500 eV (PAW, Γ point, dipole correction) then relaxed it for up to 12 steps, towards 0.12 eV/Å. Atoms tagged 0 stayed where the potentials put them, and those tagged 2 moved as one body. The undoped stacks' and crystalline oxides' values were calculated beforehand in the DFT code, with the same PAW files. A threshold shift is the vacuum step of a blank, which is the same stack with a layer of HfO₂, less this stack's.", "check_against_measurements": "This method missed its check: for six elements, differences between mean shifts were 0.32 V off, where 0.25 was allowed and predicting no change gives 0.44. That supports a large change's direction, and not its size. The other quantities are unchecked. Measured with Sr alone, in other stacks: the most negative of five caps of unknown dose (Kirsch et al., Applied Physics Letters, 2008), whose shifts were 0.25 to 0.6 V in size (Sivasubramani et al., VLSI Symposium 2007). Measured with Ti alone, in other stacks: about +0.25 V for 1 nm of its oxide (Maeng et al., Applied Physics Letters 96, 082905, 2010).", "limits": "There is no silicon channel, gate metal or fixed charge, and the layer was put at the interface by hand. The potentials have no explicit long-range electrostatics. PET-MAD's energies favour large dipoles more than r²SCAN's do, so it probably exaggerates differences between layers. The slab's free faces can set its gap. The melt's height is fixed by an assumed volume for each oxide, which the added thickness mostly repeats.", "note": "This is one small glass. Its step scatters from glass to glass by 0.6 to 1.2 V, depending on the layer, so only the mean of many is a prediction. A state's shares are as the DFT code divides it among the atoms, and another division would give other shares.", "zero_of_the_shifts": "The blank only adds HfO₂ to HfO₂, which should shift nothing, yet its vacuum step lies 0.26 ± 0.05 V from that of the stack with no layer, for an unknown cause. So the zero of these shifts is unsure by about that much, and those from the blank were mostly more negative than the measured ones.", "threshold_shift_of_all_cells_V": {"mean": -0.597, "standard_error": 0.075, "cells": 128, "mean_from_the_stack_with_no_layer": -0.332}, "r2SCAN": {"vacuum_step_hafnia_less_silica_eV": -1.005, "slab_gap_eV": 3.16, "highest_filled_state_shares": {"O": 0.94, "Si": 0.01, "Hf": 0.03, "Ti": 0.0, "Sr": 0.01}, "lowest_empty_state_shares": {"O": 0.18, "Si": 0.01, "Hf": 0.02, "Ti": 0.79, "Sr": 0.0}, "threshold_shift_V": -0.001, "largest_force_left_eV_per_angstrom": 0.107, "dopants": {"Sr": {"effective_coordination_number": 5.88, "oxygen_bond_angstrom": 2.576, "share_of_its_oxygens_on_Si": 0.11, "share_of_its_oxygens_on_Hf": 0.72}, "Ti": {"effective_coordination_number": 4.28, "oxygen_bond_angstrom": 1.878, "share_of_its_oxygens_on_Si": 0.12, "share_of_its_oxygens_on_Hf": 0.71}}, "Si_O_Si_bridges": 46, "oxygens_on_one_Si": 4, "O_O_bonds": 0}, "structure_from_the_learned_potentials": {"cell_angstrom": [10.5, 10.5, 29.0], "elements": "O Si O Si O O O O O O Si O Si O O O O Si O Si O O O Si O O Si O O O O Si Si Si O O Si O Si O O O O O O O Si Si Si O Si O Si Si O Si O O O O Si O Si Si O O O O O O Si O O Hf O O Hf Hf Hf Hf O Hf O O Hf O Hf Hf Hf Hf O Hf O O O Hf O O Hf Hf O O O O O O O O O O O Hf Hf O O O O O Hf O Hf Hf O Hf Hf O O O Hf O O O O O O O Hf O O O O O O O Ti O O O O O O Ti Ti O O Sr Sr O O Ti Sr O O Sr", "tags": "01110011101001001010010001100110000011100011000111010000011110111111101121121222211212222111122112211222212212121121222121121112222112111112121111111111111111111111", "positions_angstrom": [[3.092, 1.121, 7.649], [0.809, 9.336, 10.576], [5.448, 5.938, 9.768], [6.696, 9.324, 11.061], [2.183, 6.984, 5.858], [3.866, 6.94, 7.899], [1.767, 2.194, 9.743], [10.244, 8.384, 9.78], [3.733, 1.597, 11.339], [9.058, 6.115, 8.567], [5.372, 1.501, 11.207], [5.565, 9.463, 7.491], [1.804, 0.98, 8.615], [3.074, 3.941, 11.515], [3.583, 2.873, 5.835], [0.832, 9.074, 6.496], [8.554, 1.35, 10.224], [8.568, 6.41, 7.057], [1.801, 10.1, 9.525], [7.041, 9.083, 8.052], [3.903, 4.361, 8.132], [1.558, 8.455, 11.692], [1.005, 6.893, 8.17], [4.42, 4.039, 6.618], [9.868, 6.897, 6.167], [6.051, 7.967, 11.662], [10.24, 2.96, 13.113], [9.535, 0.22, 5.488], [8.294, 2.97, 8.118], [1.156, 2.534, 12.352], [5.558, 10.427, 10.85], [8.001, 0.454, 6.021], [0.483, 0.132, 6.223], [3.167, 1.306, 6.044], [6.786, 10.088, 5.283], [8.024, 4.979, 6.434], [3.117, 5.526, 11.717], [7.421, 5.861, 11.762], [8.84, 5.087, 11.333], [7.524, 7.674, 7.299], [7.779, 2.079, 5.842], [0.487, 0.898, 7.67], [7.236, 8.869, 9.611], [10.086, 5.975, 10.728], [7.997, 10.326, 7.55], [5.934, 3.531, 6.825], [3.774, 6.914, 6.254], [7.756, 2.635, 9.644], [2.383, 2.522, 11.23], [6.13, 1.814, 12.588], [7.532, 3.424, 6.766], [8.04, 7.971, 16.529], [3.947, 5.738, 9.005], [5.308, 9.598, 5.894], [4.627, 8.132, 5.542], [0.841, 7.464, 6.646], [4.285, 0.281, 5.476], [6.156, 2.358, 9.992], [7.921, 9.953, 11.949], [10.459, 10.464, 11.361], [9.019, 0.622, 11.59], [4.343, 5.45, 5.79], [10.299, 6.827, 9.332], [5.919, 6.383, 11.272], [8.272, 3.947, 10.386], [1.906, 6.022, 12.624], [4.665, 5.882, 12.215], [2.887, 6.033, 10.172], [9.217, 1.695, 12.807], [1.712, 0.873, 5.412], [1.407, 7.564, 13.087], [9.528, 4.341, 12.592], [3.833, 3.101, 21.71], [6.886, 8.443, 18.051], [3.16, 6.986, 18.024], [9.034, 8.348, 23.665], [1.494, 8.247, 18.458], [10.33, 3.096, 23.293], [2.419, 8.349, 22.192], [5.082, 3.097, 23.294], [6.554, 10.097, 21.902], [6.743, 1.358, 18.498], [8.073, 10.264, 18.124], [9.083, 6.596, 21.707], [9.468, 10.143, 19.591], [9.033, 1.35, 23.664], [10.33, 6.596, 23.292], [10.332, 10.096, 23.294], [7.668, 1.347, 22.189], [4.338, 6.616, 19.567], [0.368, 9.929, 18.116], [4.031, 3.135, 19.564], [4.31, 5.738, 15.478], [9.082, 10.096, 21.707], [3.785, 8.35, 23.668], [6.801, 4.658, 18.111], [0.08, 4.774, 20.066], [3.784, 4.854, 23.669], [2.418, 4.85, 22.193], [3.058, 7.162, 15.868], [6.014, 6.553, 18.022], [0.975, 4.847, 23.715], [3.784, 1.35, 23.667], [9.034, 4.848, 23.665], [1.305, 6.599, 21.904], [5.524, 10.267, 17.842], [9.084, 3.097, 21.706], [6.227, 8.346, 23.713], [7.987, 1.358, 20.126], [6.556, 3.096, 21.904], [10.481, 1.4, 16.644], [5.082, 10.096, 23.294], [1.617, 1.141, 18.028], [0.026, 8.334, 19.99], [6.226, 1.347, 23.715], [1.865, 5.209, 16.546], [1.305, 3.097, 21.905], [1.305, 10.099, 21.905], [7.669, 4.847, 22.189], [5.339, 8.416, 19.69], [2.417, 1.348, 22.193], [9.543, 6.536, 19.736], [10.431, 3.756, 17.756], [7.668, 8.348, 22.19], [4.162, 10.068, 19.675], [2.736, 4.919, 19.899], [5.263, 1.367, 19.879], [3.833, 10.098, 21.709], [5.081, 6.596, 23.293], [6.554, 6.596, 21.902], [3.834, 6.6, 21.709], [0.361, 6.478, 18.245], [8.03, 8.133, 19.734], [0.976, 8.347, 23.717], [7.951, 4.968, 16.521], [2.713, 1.28, 19.972], [9.469, 3.161, 19.592], [8.019, 4.942, 19.766], [1.232, 8.065, 16.448], [0.976, 1.346, 23.717], [2.934, 9.951, 18.078], [6.226, 4.846, 23.715], [2.783, 8.382, 20.136], [4.372, 8.724, 15.942], [9.388, 2.715, 16.285], [5.479, 3.014, 17.893], [5.262, 4.778, 19.718], [0.032, 1.46, 19.54], [5.226, 1.035, 15.343], [2.563, 3.088, 18.114], [10.477, 7.58, 13.812], [6.464, 2.042, 14.428], [4.184, 10.426, 16.397], [8.116, 2.821, 18.03], [5.961, 3.646, 14.714], [6.472, 6.082, 14.887], [9.845, 9.562, 15.765], [8.039, 1.771, 15.452], [10.326, 3.295, 14.701], [1.446, 4.775, 18.244], [10.105, 6.093, 15.78], [2.6, 7.949, 14.081], [2.718, 1.079, 16.272], [3.644, 3.448, 15.781]]}, "structure_after_r2SCAN": {"cell_angstrom": [10.5, 10.5, 29.0], "elements": "O Si O Si O O O O O O Si O Si O O O O Si O Si O O O Si O O Si O O O O Si Si Si O O Si O Si O O O O O O O Si Si Si O Si O Si Si O Si O O O O Si O Si Si O O O O O O Si O O Hf O O Hf Hf Hf Hf O Hf O O Hf O Hf Hf Hf Hf O Hf O O O Hf O O Hf Hf O O O O O O O O O O O Hf Hf O O O O O Hf O Hf Hf O Hf Hf O O O Hf O O O O O O O Hf O O O O O O O Ti O O O O O O Ti Ti O O Sr Sr O O Ti Sr O O Sr", "tags": "01110011101001001010010001100110000011100011000111010000011110111111101121121222211212222111122112211222212212121121222121121112222112111112121111111111111111111111", "positions_angstrom": [[3.092, 1.121, 7.649], [0.869, 9.309, 10.582], [5.462, 5.946, 9.733], [6.718, 9.276, 11.065], [2.183, 6.984, 5.858], [3.866, 6.94, 7.899], [1.824, 2.226, 9.672], [10.278, 8.346, 9.835], [3.803, 1.57, 11.288], [9.058, 6.115, 8.567], [5.446, 1.454, 11.181], [5.565, 9.463, 7.491], [1.804, 0.98, 8.615], [3.092, 3.882, 11.533], [3.583, 2.873, 5.835], [0.832, 9.074, 6.496], [8.621, 1.275, 10.172], [8.568, 6.41, 7.057], [1.801, 10.112, 9.516], [7.041, 9.083, 8.052], [3.903, 4.361, 8.132], [1.766, 8.457, 11.599], [1.005, 6.893, 8.17], [4.42, 4.039, 6.618], [9.868, 6.897, 6.167], [6.105, 7.911, 11.66], [10.343, 2.93, 12.995], [9.535, 0.22, 5.488], [8.294, 2.97, 8.118], [1.148, 2.409, 12.168], [5.575, 10.366, 10.86], [8.001, 0.454, 6.021], [0.483, 0.132, 6.223], [3.167, 1.306, 6.044], [6.786, 10.088, 5.283], [8.024, 4.979, 6.434], [3.155, 5.462, 11.688], [7.474, 5.814, 11.706], [8.879, 5.026, 11.295], [7.524, 7.674, 7.299], [7.779, 2.079, 5.842], [0.487, 0.898, 7.67], [7.265, 8.858, 9.604], [10.129, 5.9, 10.691], [7.997, 10.326, 7.55], [5.934, 3.531, 6.825], [3.774, 6.914, 6.254], [7.789, 2.562, 9.623], [2.45, 2.472, 11.159], [6.28, 1.811, 12.496], [7.532, 3.424, 6.766], [8.749, 7.735, 16.278], [3.947, 5.738, 9.005], [5.308, 9.598, 5.894], [4.627, 8.132, 5.542], [0.841, 7.464, 6.646], [4.285, 0.281, 5.476], [6.196, 2.268, 9.911], [7.953, 9.916, 11.947], [10.498, 10.396, 11.42], [9.052, 0.565, 11.553], [4.343, 5.45, 5.79], [10.314, 6.805, 9.333], [5.95, 6.338, 11.253], [8.323, 3.836, 10.415], [1.95, 5.978, 12.601], [4.696, 5.794, 12.14], [2.87, 5.973, 10.157], [9.185, 1.709, 12.766], [1.712, 0.873, 5.412], [1.761, 7.603, 13.014], [9.583, 4.323, 12.58], [4.709, 2.895, 21.43], [7.698, 8.25, 17.846], [4.038, 6.85, 17.672], [9.91, 8.142, 23.384], [2.341, 8.058, 18.159], [11.207, 2.89, 23.012], [3.295, 8.143, 21.912], [5.959, 2.891, 23.014], [7.43, 9.891, 21.622], [7.591, 1.135, 18.178], [8.936, 10.034, 17.844], [9.959, 6.39, 21.427], [10.324, 9.96, 19.325], [9.909, 1.144, 23.384], [11.206, 6.39, 23.012], [11.208, 9.89, 23.013], [8.544, 1.141, 21.909], [5.158, 6.421, 19.265], [1.222, 9.76, 17.848], [4.891, 2.925, 19.279], [5.109, 5.615, 15.093], [9.959, 9.89, 21.427], [4.661, 8.144, 23.388], [7.637, 4.463, 17.946], [0.955, 4.592, 19.831], [4.66, 4.648, 23.388], [3.294, 4.644, 21.913], [3.842, 7.018, 15.519], [6.817, 6.338, 17.765], [1.851, 4.641, 23.435], [4.66, 1.144, 23.387], [9.91, 4.642, 23.385], [2.182, 6.393, 21.624], [6.367, 10.022, 17.547], [9.96, 2.891, 21.426], [7.103, 8.14, 23.432], [8.832, 1.108, 19.835], [7.432, 2.89, 21.624], [11.287, 1.288, 16.387], [5.958, 9.89, 23.014], [2.444, 0.969, 17.727], [0.884, 8.14, 19.702], [7.102, 1.141, 23.435], [2.698, 5.007, 16.249], [2.181, 2.891, 21.625], [2.181, 9.893, 21.624], [8.545, 4.641, 21.909], [6.184, 8.215, 19.431], [3.294, 1.142, 21.913], [10.417, 6.342, 19.474], [11.264, 3.575, 17.525], [8.544, 8.142, 21.909], [5.003, 9.871, 19.385], [3.596, 4.753, 19.575], [6.128, 1.15, 19.563], [4.709, 9.892, 21.429], [5.958, 6.39, 23.013], [7.43, 6.39, 21.622], [4.71, 6.394, 21.428], [1.234, 6.274, 17.982], [8.884, 7.927, 19.487], [1.852, 8.141, 23.436], [8.822, 4.768, 16.382], [3.578, 1.08, 19.688], [10.355, 2.983, 19.365], [8.884, 4.747, 19.564], [2.031, 7.876, 16.185], [1.852, 1.14, 23.436], [3.78, 9.782, 17.775], [7.102, 4.64, 23.434], [3.643, 8.169, 19.841], [5.144, 8.585, 15.524], [10.056, 2.534, 16.162], [6.324, 2.836, 17.635], [6.104, 4.579, 19.492], [0.891, 1.274, 19.274], [6.044, 0.932, 15.162], [3.42, 2.89, 17.831], [10.901, 7.752, 13.833], [7.275, 1.878, 14.188], [4.981, 10.25, 16.109], [8.942, 2.654, 17.864], [6.938, 3.488, 14.571], [7.358, 6.026, 14.828], [10.482, 9.454, 15.63], [8.714, 1.468, 15.463], [10.703, 3.246, 14.523], [2.298, 4.569, 17.954], [10.904, 5.908, 15.572], [3.149, 7.816, 13.779], [3.528, 0.909, 15.966], [4.546, 3.293, 15.514]]}, "run_times": ["melt and quench of 2 cells with the learned potential PET-MAD, 64 runs (164 atoms): 2,207 to 5,026 s each on 4 vCPUs (AMD EPYC, Intel Xeon).", "r²SCAN relaxation, 128 runs (164 atoms): 118 to 1,129 s each on 16 vCPUs (AMD EPYC, Intel Xeon).", "HSE06 single point, 4 runs (164 atoms): 443 to 894 s each on 16 vCPUs (AMD EPYC, Intel Xeon)."]}